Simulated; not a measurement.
{"subject": "Si₃Ge with O on 6.25% of the Ge sites (7.5×10²⁰ cm⁻³)", "series": ["Dopants on 6.25% of the Ge sites of Si₃Ge (7.5×10²⁰ cm⁻³)", "O on Ge in Si₃Ge"], "host": {"name": "Si₃Ge", "space_group": "P-4m2", "conventional_vectors_ang": {"a": [0.0, -3.886, 0.0], "b": [3.886, 0.0, 0.0], "c": [0.0, 0.0, 5.493]}, "about": "Its lattice was relaxed beforehand in our DFT code, with r²SCAN. It's an ordered model of an alloy whose real crystals are usually disordered.", "conduction_edge_at": "M", "valence_edge_at": "Γ"}, "cell": {"about": "One neutral dopant in a periodic cell with the undoped lattice, so the dopants form an ordered array, all of them substitutional, with no pairs, clusters or compensating defects. It doesn't show whether so much can be dissolved, or how much of it would be active in a real sample. In particular, one neutral dopant can't form a negative DX centre by taking another's electron.", "formula": "Ge15Si48O", "nearest_dopants_apart_ang": 11.0, "vectors_ang": [[0.0, 0.0, -10.985], [7.771, 7.771, 5.493], [7.771, -7.771, -5.493]]}, "structure": {"method": "r²SCAN in VASP 6.6.1 (our patched build), on a k-mesh of 3×3×3, through Γ, with our own optimiser. PBEsol first relaxed 6 starts with no symmetry in a cell of 64 atoms: the dopant on its site, with its neighbours moved out or in, with a bond broken in either of two ways, and shaken. r²SCAN then relaxed the lowest few there, each with the symmetry that it nearly had, and the best once more with no symmetry and a bond stretched. A form with less symmetry is taken only if it's lower by about 0.03 eV. In r²SCAN, a dopant whose valence differs from the replaced atom's began with a moment, and unless one is given lost it, or was lower without it. A hybrid's own relaxation, which wasn't run, might trap a carrier that this leaves free.", "known_error": "The search can miss a lower form for a dopant with two or more spare electrons. ", "site": "Ge site, beside 4 Si", "point_group": "mm2", "keeps_the_site's_symmetry": false, "dopant's_move_ang": 1.11, "bonds_ang": ["Si 1.688", "Si 1.688", "Si 3.087", "Si 3.087"], "the_replaced_atom's_bonds_ang": ["Si 2.396", "Si 2.396", "Si 2.396", "Si 2.396"], "atoms_near_the_dopant_ang": ["O 0.000 0.000 0.000", "Si 0.000 1.634 0.425", "Si 0.000 -1.634 0.425", "Si 1.672 0.000 -2.596", "Si -1.672 0.000 -2.596", "Si 1.972 1.931 1.676", "Si -1.972 1.931 1.676", "Si -1.972 -1.931 1.676", "Si 1.972 -1.931 1.676", "Si 1.981 0.000 3.024", "Si -1.981 0.000 3.024", "Ge 0.000 3.667 -1.082", "Ge 0.000 -3.667 -1.083", "Ge 3.713 0.000 -1.151", "Ge -3.713 0.000 -1.151"], "other_forms": [{"energy_over_it_eV": 1.11, "site": "Ge site, beside 4 Si", "point_group": "-42m", "keeps_the_site's_symmetry": true, "dopant's_move_ang": 0.0, "bonds_ang": ["Si 2.149", "Si 2.149", "Si 2.149", "Si 2.149"]}]}, "lattice_strain": {"method": "r²SCAN in VASP 6.6.1 (our patched build): the doped cell's stress, less the undoped cell's and corrected for the plane waves' cutoff and the forces left on its atoms, over the host's stiffness. This is the strain that would free the cell, to first order, averaged over the dopant's orientations. It includes the free carriers' own effect. The bands below are at the undoped lattice, and the gap's further change is the undoped host's under this strain, in r²SCAN.", "known_error": "Against measured lattices, for 17 dopants in Si, Ge, diamond, GaAs, GaSb and two oxides, the median error in the strain over the dopants' density was 0.25 Å³, or 9%, with every sign right, which passed our check. In those oxides, Nb's in SrTiO₃ was 1% too large, and Sn's in In₂O₃ 37% too small. It has no layered host.", "mean_linear_strain_percent": -0.327, "by_axis_percent": {"across c": -0.941, "along c": 0.901}, "linear_strain_over_the_dopants'_density_ang3": -4.34, "gap's_further_change_eV": -0.121}, "bands": {"method": "Each method is a self-consistent run in VASP 6.6.1 (our patched build) on the structure above, with a Gaussian smearing of 0.08 eV and no spin–orbit coupling. Our own script unfolds its orbitals by projecting them on the host's Bloch states. A doped cell's band edge is where most of the weight of the host's edge state has gone, so the dopant's own states may lie in the gap beyond it. Where the dopant splits degenerate states, an edge or valley is the mean of those that fold onto one k-point of the cell. Changes are from the same cell with no dopant, and an edge's own shift is against the mean potential at the cores of the host's atoms beyond the dopant's neighbours. A share on an atom is that of the weight within all the atoms' spheres. Carriers count as free where over half of their orbital (or 35%, if that gives a whole number of them) lies on the host's few states nearest the edge, or nearly all on its nearest dozen, and the edge itself holds some. Two filled orbitals that share one such state evenly count as one. The plane waves reach 430 eV, with the PAW files Ge_GW, O_GW and Si_GW. The array folds host states near the conduction edge onto each other, and the dopant's self-consistent potential mixes them. The scattering potential is the root-mean-square matrix element between those that first become nearly level, about 0.21 eV from the edge and 0.57 Å⁻¹ apart, times the cell's volume. Where a second band is nearly level at the same wavevector, the mean includes the element with it too, which may be zero by symmetry. In the Born approximation the rate of scattering between them goes as its square. It isn't a mobility, and says nothing of scattering between other states. It's left out where the dopant mixes them strongly with further levels. Levels are from the doped cell's valence edge, and their ranges are over the k-points that were run. The dopant's own are the states with over a quarter of their weight on it, within the energies that were looked at. For these levels, an edge that isn't well defined is taken as the undoped cell's, aligned by the potential at the cores, or, in a cell with no free carriers or partly filled band, as its lowest empty level, if that is higher.", "known_error": "Which of a dopant's carriers are bound, and its own levels, weren't checked against measurements, and one dopant in a cell can't be a mixture of charge states. Mo on 6.25% of In₂O₃'s In sites has no free electrons here in HSE06, though measured Mo-doped films have 2 to 5×10²⁰ cm⁻³. In our tests on F in ZnO and Al in Si, a cutoff of 620 eV with finer grids moved the meta-GGAs' change of gap, Fermi level and mass by at most 1%. For Al in 54 atoms of Si, a finer k-mesh moved HSE06's by 3%, 1% and under 1%. The array's shape matters. For 147 dopants in two shapes of cell, scaled to one concentration, r²SCAN's change of gap differed by a median of 0.012 eV (28% of it), and for one in ten by over 0.04 eV, or more than its own size.", "HSE06, a screened hybrid": {"k_mesh": "2×2×2, shifted off Γ", "spin": "It was run without spin.", "outcome": "It gives no free carriers.", "undoped_gap_eV": 0.907, "gap_change_eV": 0.391, "conduction_edge": {"shift_eV": 0.213, "weight_kept_percent": 83, "on_the_dopant_percent": 3.6}, "valence_edge": {"shift_eV": -0.178, "weight_kept_percent": 76, "on_the_dopant_percent": 1.6, "split_between": [{"shift_eV": -0.178, "weight_percent": 76}, {"shift_eV": 0.929, "weight_percent": 15}]}, "gap_between_the_cell's_filled_and_empty_bands_at_the_k_points_run_eV": 0.615, "next_valleys": [{"band": "conduction", "at": "0.33 of the way from Γ to Z", "from_the_edge_when_undoped_eV": 0.179, "change_eV": -0.232}], "conduction_band_at_the_level_that_one_electron_for_each_dopant_would_reach": {"slope_over_the_undoped_band's": 0.89, "at_each_pair_of_k_points": [0.87, 0.9], "with_only_the_seven_nearest_put_down_to_the_array": 0.88, "with_the_array's_own_slowing": 0.84, "weight_kept_percent": 81, "on_the_dopant_percent": 1.6, "mostly_in_its_shell": "s", "on_the_replaced_atom_when_undoped_percent": 1.7}, "scattering_potential_for_electrons_eV_ang3": 15.0, "impurity_bands_in_the_gap": [{"range_at_its_few_k_points_eV": [0.79, 1.23], "on_the_dopant_percent": 1, "on_its_neighbours_percent": 43, "can_hold_electrons": 2}], "energies_looked_at_eV": [-0.9, 2.9], "notes": ["The cell's own gap is narrower than that between these edges, since other states lie between them.", "Its k-mesh is too coarse to give a wide band's mean level or filling, and may part one such band into several entries."]}, "r²SCAN, a meta-GGA": {"k_mesh": "6×6×6, shifted off Γ", "spin": "It was run without spin.", "outcome": "It gives no free carriers.", "undoped_gap_eV": 0.553, "conduction_edge": {"shift_eV": 0.217, "weight_kept_percent": 82, "on_the_dopant_percent": 4.0, "split_between": [{"shift_eV": -1.531, "weight_percent": 8}, {"shift_eV": 0.218, "weight_percent": 83}]}, "valence_edge": {"note": "It isn't well defined, since the dopant spreads its weight over levels that lie well apart.", "split_between": [{"shift_eV": -0.194, "weight_percent": 70}, {"shift_eV": 0.622, "weight_percent": 20}]}, "gap_between_the_cell's_filled_and_empty_bands_at_the_k_points_run_eV": 0.329, "next_valleys": [{"band": "conduction", "at": "0.33 of the way from Γ to Z", "from_the_edge_when_undoped_eV": 0.189, "change_eV": -0.239}], "conduction_band_at_the_level_that_one_electron_for_each_dopant_would_reach": {"slope_over_the_undoped_band's": 0.88, "at_each_pair_of_k_points": [0.86, 0.89], "with_only_the_seven_nearest_put_down_to_the_array": 0.87, "with_the_array's_own_slowing": 0.83, "weight_kept_percent": 80, "on_the_dopant_percent": 1.7, "mostly_in_its_shell": "s", "on_the_replaced_atom_when_undoped_percent": 1.7}, "scattering_potential_for_electrons_eV_ang3": 8.0, "impurity_bands_in_the_gap": [{"mean_eV": 0.49, "range_eV": [0.29, 0.81], "filled_percent": 0, "on_the_dopant_percent": 1, "on_its_neighbours_percent": 42, "can_hold_electrons": 2}], "energies_looked_at_eV": [-1.1, 2.3]}, "TASK, a meta-GGA made for band gaps": {"k_mesh": "6×6×6, shifted off Γ", "spin": "It was run without spin.", "outcome": "It gives no free carriers.", "undoped_gap_eV": 0.756, "conduction_edge": {"shift_eV": 0.222, "weight_kept_percent": 84, "on_the_dopant_percent": 3.3}, "valence_edge": {"note": "It isn't well defined, since the dopant spreads its weight over levels that lie well apart.", "split_between": [{"shift_eV": -0.212, "weight_percent": 71}, {"shift_eV": 0.738, "weight_percent": 20}]}, "gap_between_the_cell's_filled_and_empty_bands_at_the_k_points_run_eV": 0.421, "next_valleys": [{"band": "conduction", "at": "0.33 of the way from Γ to Z", "from_the_edge_when_undoped_eV": 0.254, "change_eV": -0.254}], "conduction_band_at_the_level_that_one_electron_for_each_dopant_would_reach": {"slope_over_the_undoped_band's": 0.91, "at_each_pair_of_k_points": [0.9, 0.92], "with_only_the_seven_nearest_put_down_to_the_array": 0.9, "with_the_array's_own_slowing": 0.86, "weight_kept_percent": 82, "on_the_dopant_percent": 1.5, "mostly_in_its_shell": "s", "on_the_replaced_atom_when_undoped_percent": 1.6}, "scattering_potential_for_electrons_eV_ang3": 2.0, "impurity_bands_in_the_gap": [{"mean_eV": 0.6, "range_eV": [0.41, 0.92], "filled_percent": 0, "on_the_dopant_percent": 1, "on_its_neighbours_percent": 44, "can_hold_electrons": 2}], "energies_looked_at_eV": [-1.2, 2.7]}, "LAK, a meta-GGA made for gaps and bonding": {"k_mesh": "6×6×6, shifted off Γ", "spin": "It was run without spin.", "outcome": "It gives no free carriers.", "undoped_gap_eV": 0.929, "gap_change_eV": 0.371, "conduction_edge": {"shift_eV": 0.198, "weight_kept_percent": 85, "on_the_dopant_percent": 3.0}, "valence_edge": {"shift_eV": -0.173, "weight_kept_percent": 74, "on_the_dopant_percent": 1.9, "split_between": [{"shift_eV": -0.173, "weight_percent": 74}, {"shift_eV": 0.776, "weight_percent": 17}]}, "gap_between_the_cell's_filled_and_empty_bands_at_the_k_points_run_eV": 0.487, "next_valleys": [{"band": "conduction", "at": "0.33 of the way from Γ to Z", "from_the_edge_when_undoped_eV": 0.156, "change_eV": -0.232}], "conduction_band_at_the_level_that_one_electron_for_each_dopant_would_reach": {"slope_over_the_undoped_band's": 0.87, "at_each_pair_of_k_points": [0.85, 0.88], "with_only_the_seven_nearest_put_down_to_the_array": 0.86, "with_the_array's_own_slowing": 0.82, "weight_kept_percent": 78, "on_the_dopant_percent": 1.8, "mostly_in_its_shell": "s", "on_the_replaced_atom_when_undoped_percent": 1.6}, "scattering_potential_for_electrons_eV_ang3": 8.0, "impurity_bands_in_the_gap": [{"mean_eV": 0.83, "range_eV": [0.66, 1.12], "filled_percent": 0, "on_the_dopant_percent": 2, "on_its_neighbours_percent": 46, "can_hold_electrons": 2}], "energies_looked_at_eV": [-0.9, 2.8], "notes": ["The cell's own gap is narrower than that between these edges, since other states lie between them."]}, "agreement": "The methods agree on the number of free carriers. At the undoped lattice the gap widens in HSE06 and LAK."}, "run_times": ["PBEsol relaxation of a doped cell in VASP, 6 runs (64 atoms): 393 to 1,173 s each on 8 vCPUs (AMD EPYC).", "r²SCAN relaxation of a doped cell in VASP, 5 runs (64 atoms): 753 to 2,704 s each on 32 vCPUs (AMD EPYC, Intel Xeon).", "r²SCAN bands of the doped cell in VASP (64 atoms): 2,302 s on 32 vCPUs (Intel Xeon).", "r²SCAN stress of the doped cell in VASP (64 atoms): 2,947 s on 32 vCPUs (AMD EPYC).", "r²SCAN stress of the undoped cell in VASP (64 atoms): 1,888 s on 32 vCPUs (AMD EPYC).", "r²SCAN bands of the undoped cell in VASP (64 atoms): 933 s on 32 vCPUs (AMD EPYC).", "TASK bands of the doped cell in VASP (64 atoms): 1,899 s on 32 vCPUs (AMD EPYC).", "TASK bands of the undoped cell in VASP (64 atoms): 852 s on 32 vCPUs (AMD EPYC).", "LAK bands of the doped cell in VASP (64 atoms): 1,719 s on 32 vCPUs (AMD EPYC).", "LAK bands of the undoped cell in VASP (64 atoms): 719 s on 32 vCPUs (AMD EPYC).", "HSE06 bands of the doped cell in VASP (64 atoms): 3,028 s on 32 vCPUs (AMD EPYC).", "HSE06 bands of the undoped cell in VASP (64 atoms): 2,957 s on 32 vCPUs (AMD EPYC)."]}